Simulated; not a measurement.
{"formula": "Sr2Pt3AuSb4", "space_group": "P-4m2", "property": "electric field gradients and quadrupole couplings", "method": {"name": "r²SCAN", "program": "dft", "known_error": "These runs use's own PAW data, which differ from the ground state's."}, "notes": ["The gradients are for atoms at rest. Vzz is the tensor's principal value of largest size. A coupling is the size of eQVzz/h, for the isotope's tabulated quadrupole moment Q (Stone, IAEA, INDC(NDS)-0833, 2021). A site's number counts its element's sites in the structure's order.", "Spin–orbit coupling is left out, which can move the gradients at and beside Pt, Au and Sb. In our tests it moved some heavy elements' by next to nothing, and Bi's in Bi₂Se₃ by over half."], "structure": {"cell": {"a": 4.716, "c": 10.734}, "sites": [["Sr", "2g", 0, 0.5, 0.2417], ["Pt", "1a", 0, 0, 0], ["Pt", "2g", 0, 0.5, 0.621], ["Au", "1b", 0.5, 0.5, 0], ["Sb", "1c", 0.5, 0.5, 0.5], ["Sb", "1d", 0, 0, 0.5], ["Sb", "2g", 0, 0.5, 0.8662]], "relaxed_in": "r²SCAN", "starting_structure": "a calculated one from the Alexandria database"}, "values": {"sites": {"Sr": {"Vzz_1e21_V_per_m2": -0.88, "asymmetry": 0.66, "isotope": "87Sr", "quadrupole_coupling_size_MHz": 6.52, "highest_NQR_line_MHz": 1.05}, "Pt1": {"Vzz_1e21_V_per_m2": -8.56, "asymmetry": 0.0}, "Pt2": {"Vzz_1e21_V_per_m2": -6.73, "asymmetry": 0.16}, "Au": {"Vzz_1e21_V_per_m2": -8.3, "asymmetry": 0.0, "Vzz_axis": "along c", "isotope": "197Au", "quadrupole_coupling_size_MHz": 110, "highest_NQR_line_MHz": 54.9}, "Sb1": {"Vzz_1e21_V_per_m2": -14.3, "asymmetry": 0.0, "isotope": "121Sb", "quadrupole_coupling_size_MHz": 188, "highest_NQR_line_MHz": 56.3}, "Sb2": {"Vzz_1e21_V_per_m2": -14.4, "asymmetry": 0.0, "isotope": "121Sb", "quadrupole_coupling_size_MHz": 189, "highest_NQR_line_MHz": 56.7}, "Sb3": {"Vzz_1e21_V_per_m2": 2.58, "asymmetry": 0.21, "isotope": "121Sb", "quadrupole_coupling_size_MHz": 33.8, "highest_NQR_line_MHz": 10.1}}}, "ground_state": {"method": "r²SCAN", "program": "dft", "energy_above_hull_meV_per_atom": 37, "magnetic_order": "none"}, "notes_on_the_results": {"notes": ["By Löwdin's projections in the DFT code, Au's d orbitals hold 9.67 electrons, and dxy + dx²−y² − (dxz + dyz)/2 − dz² is +0.02, with z along the axis of Vzz. These counts move charge from anions to cations, so they compare only between sites with like neighbours, and to about 0.03 electron. A positive imbalance makes Vzz more positive, but uneven p orbitals, which aren't counted, often outweigh it.", "The gradient at Pt1 and Pt2 is what is left of large parts that cancel.", "The gradient at Au is less sure than the known error says. Those of linear gold(I) were 11 to 38% too small, and those of square-planar gold(III) up to 1.9 mm/s off, most of all where the measured one is near zero.", "At Sr, Pt1, Pt2, Sb1, Sb2 and Sb3, a coarser mesh of k-points may change the gradient by up to a quarter, or by 0.04 × 10²¹ V/m² where it is small.", "We haven't compared a gradient at Pt1 and Pt2 with measurement, so the known error doesn't cover it."]}, "run_times": {"this_property": ["r²SCAN single point with electric field gradients (10 atoms, 1,620 k-points): 88 s on 4 vCPUs (Intel Xeon).", "r²SCAN single point with electric field gradients on a coarser k-mesh as a check (10 atoms, 768 k-points): 78 s on 4 vCPUs (Intel Xeon).", "r²SCAN single point (10 atoms, 384 k-points): 45 s on 4 vCPUs (AMD EPYC).", "Together these used 14 vCPU-minutes."]}}